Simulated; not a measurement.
{"formula": "Cs2VTe3", "space_group": "Cmcm", "property": "Bader charges", "method": {"name": "r²SCAN+rVV10, with Bader's analysis of the density", "program": "our DFT code", "known_error": "In our tests on over 100 crystals, our DFT code's and VASP's mean charges of an element differed by 0.01 e in the median, and by about 0.3 e at most, in perchlorates, where our DFT code's match a calculation with all the electrons."}, "notes": ["Sites are numbered by element in the order of the structure's list, and are given only where an element's atoms differ by 0.05 e or more.", "A Bader charge is not an oxidation state: in a salt it's usually smaller, and in an alloy it also counts how the atoms share the space.", "Our own script averages the atoms' charges, and gives any maximum of the density on a bond between two like atoms of a non-metal or metalloid to those atoms.", "The values leave out spin–orbit coupling.", "The remaining notes are on the crystal's structure and ground state.", "Without a U, the gap in r²SCAN+rVV10 of a compound with moments on an open d shell can be several times too narrow.", "r²SCAN+rVV10 can choose the wrong magnetic order, or give one to a crystal that really has none."], "caution": "The crystal's structure or ground state is in some doubt; see the notes after the results.", "values": {"mean_charges_e": {"Cs": 0.77, "V": 1.2, "Te": -0.92}, "charges_of_unlike_sites_e": {"Te1": -0.98, "Te2": -0.88}, "mean_basin_volumes_Å3": {"Cs": 40.7, "V": 12.6, "Te": 50.1}}, "structure": {"cell": {"a": 13.196, "b": 10.11, "c": 7.327}, "sites": [["Cs", "8g", 0.1526, 0.1709, 0.25], ["V", "4c", 0, 0.5862, 0.25], ["Te", "4c", 0, 0.8361, 0.25], ["Te", "8e", 0.3664, 0, 0]], "relaxed_in": "r²SCAN+rVV10", "starting_structure": "a calculated one from the Open Quantum Materials Database"}, "ground_state": {"method": "r²SCAN+rVV10", "program": "our DFT code", "energy_above_hull_meV_per_atom": 14, "magnetic_order": "antiferromagnetic", "kind_of_order_is_decided_in_this_method": false}, "notes_on_the_results": {"notes": ["The remaining notes are on the crystal's structure and ground state.", "The magnetic order is undecided, since the lowest states are too close to rank with confidence.", "The gap depends on the order: in r²SCAN+rVV10 and on the same k-points, another state, with a net moment of 1.0 μB per formula unit, has a gap that is 0.05 eV narrower.", "The ground state's band edges weren't searched for again with spin–orbit coupling, so its gap with that may be too wide."]}, "run_times": {"this_property": ["Our DFT code, r²SCAN+rVV10 single point with Bader charges (24 atoms, 48 k-points, spin-polarised): 3.1 min on 16 vCPUs (Intel Xeon)."]}}